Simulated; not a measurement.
{"formula": "NaEuHfNbO6", "space_group": "F-43m", "property": "relaxed structure and formation energy", "method": {"name": "r²SCAN", "program": "dft", "known_error": "On oxides and halides in our tests, it missed measured formation enthalpies by 0.07 eV per atom and volumes by 1% on average. Its competing phases and elements may have used any of our builds. Put on one zero, their energies agreed within 0.13 meV per atom in nine of ten, but about one magnetic run in fifty ended in another state."}, "notes": ["A learned potential took the relaxation's first steps, and DFT finished it. No distortion of lower symmetry was looked for, except any that an order of spins or orbitals brings, so the crystal may be unstable against one.", "The values with spin–orbit coupling rest on a further run, with no atom moved and the spins started along c. All the others leave it out.", "The hull is built from a list of measured and predicted phases of these elements, in the same method. Most of those were relaxed by a learned potential and then loosely by DFT, which in a few left the potential's cell as it was.", "In our tests the cohesive energies of 22 transition metals missed by 0.4 eV per atom on average, and a compound carries its elements' errors in proportion.", "Our list of phases has no other structure of this formula, so none was compared.", "The relaxed crystal is itself among the listed phases, one from the Materials Project.", "r²SCAN can make the volume of a compound of divalent Eu 5% too small.", "r²SCAN can choose the wrong magnetic order, or give one to a crystal that really has none."], "caution": "Some of these results are doubtful; see the notes after them.", "values": {"formation_energy_eV_per_atom": -3.154, "energy_above_hull_meV_per_atom": 29, "cohesive_energy_eV_per_atom": 6.46, "band_gap_eV": 0.09, "gap_is_direct": true, "least_direct_gap_eV": 0.09, "density_g_per_cm3": 6.85, "volume_Å3_per_atom": 13.14, "magnetic_order": "ferromagnetic", "kind_of_order_is_decided_in_this_method": false, "net_moment_μB_per_formula_unit": 7.0, "formation_energy_with_spin_orbit_eV_per_atom": -3.153, "band_gap_with_spin_orbit_eV": 0.0, "dimensions_of_bonding": 3, "is_polar": false, "nearest_neighbours_Å": {"Nb–O": 1.98, "Hf–O": 2.06, "Eu–O": 2.85, "Na–O": 2.85}, "neighbours": {"Na": "12 O at 2.85 Å [NaO₁₂ cuboctahedron]", "Eu": "12 O at 2.85 Å [EuO₁₂ cuboctahedron]", "Hf": "6 O at 2.06 Å [HfO₆ octahedron]", "Nb": "6 O at 1.98 Å [NbO₆ octahedron]", "O": "1 Nb at 1.98 Å, 1 Hf at 2.06 Å (Nb–O–Hf 180°), 2 Eu at 2.85 Å and 2 Na at 2.85 Å"}, "shortest_distances_of_other_pairs_Å": {"Na–Hf": 3.49, "Na–Nb": 3.49, "Eu–Hf": 3.49, "Eu–Nb": 3.49}, "lowest_mixture_of_other_formulas": [{"formula": "Eu2Nb2O7", "space_group": "Cmc2_1", "share_of_atoms": 0.367, "formation_energy_eV_per_atom": -3.191, "structure_is_by_analogy": true}, {"formula": "Na3NbO4", "space_group": "C2/m", "share_of_atoms": 0.267, "formation_energy_eV_per_atom": -2.438, "structure_is_from": "the Materials Project"}, {"formula": "HfO2", "space_group": "P2_1/c", "share_of_atoms": 0.2, "formation_energy_eV_per_atom": -3.802, "structure_is_from": "the Materials Project"}, {"formula": "EuHfO3", "space_group": "Pnma", "share_of_atoms": 0.167, "formation_energy_eV_per_atom": -3.617, "structure_is_by_analogy": true}], "energy_above_that_mixture_meV_per_atom": 29}, "structure": {"cell": {"a": 8.07}, "sites": [["Na", "4a", 0, 0, 0], ["Eu", "4b", 0.5, 0.5, 0.5], ["Hf", "4c", 0.25, 0.25, 0.25], ["Nb", "4d", 0.75, 0.75, 0.75], ["O", "24g", 0.5048, 0.25, 0.25]], "relaxed_in": "r²SCAN", "before_relaxation": {"source": "a calculated one from the Materials Project", "space_group": "F-43m", "cell": {"a": 8.164}, "sites": [["Na", "4a", 0, 0, 0], ["Eu", "4b", 0.5, 0.5, 0.5], ["Hf", "4c", 0.25, 0.25, 0.25], ["Nb", "4d", 0.75, 0.75, 0.75], ["O", "24g", 0.5031, 0.25, 0.25]]}}, "notes_on_the_results": {"notes": ["Through its 12 O, Na shares faces with 6 Eu, 4 Hf and 4 Nb, and corners with 12 Na. Through its 12 O, Eu shares faces with 6 Na, 4 Hf and 4 Nb, and corners with 12 Eu. Through its 6 O, Hf shares faces with 4 Na and 4 Eu, and corners with 6 Nb. Through its 6 O, Nb shares faces with 4 Na and 4 Eu, and corners with 6 Hf.", "The formation energy is relative to bcc Na, distorted bcc Eu (antiferromagnetic in r²SCAN), hcp Hf, bcc Nb and O₂ molecules.", "The magnetic order is undecided, since the lowest states are too close to rank with confidence.", "The band gap is direct, at Γ. Both edges of the gap belong to the majority spin. r²SCAN puts europium's filled 4f states too high, so the real gap may be much wider than r²SCAN's.", "With spin–orbit coupling it has no gap, as the valence and conduction bands, of both spins together, overlap by at least 0.05 eV."]}, "run_times": {"relaxation_and_ground_state": ["r²SCAN single point, 18 runs (spin-polarised): from 9 s (10 atoms, 4×4×4 k-mesh) to 26 s (20 atoms, 108 k-points, light settings) on 4 vCPUs (Intel Xeon), summing to 4.3 min.", "r²SCAN single point, 3 runs (20 atoms, spin-polarised): from 16 s (108 k-points, light settings) to 43 s (432 k-points) on 16 vCPUs (Intel Xeon), summing to 82 s.", "r²SCAN relaxation (10 atoms, 7×7×7 k-mesh, spin-polarised, 5 steps): 10 s on 16 vCPUs (Intel Xeon).", "r²SCAN single point with band energies (10 atoms, 864 k-points, bands at 72 k-points, spin-polarised): 14 s on 16 vCPUs (Intel Xeon).", "r²SCAN single point with band energies, 2 runs (10 atoms, spin-polarised): 21 s (864 k-points, bands at 2 k-points) and 25 s (6×6×6 k-mesh, bands at 7 k-points) on 4 vCPUs (Intel Xeon).", "r²SCAN+SOC single point with band energies (10 atoms, 6×6×6 k-mesh, bands at 7 k-points): 32 s on 4 vCPUs (Intel Xeon).", "Together these used 51 vCPU-minutes."]}}